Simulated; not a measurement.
{"formula": "Sc3Co2IrSn3", "space_group": "P-62m", "property": "plasma frequency and Fermi velocity", "method": {"name": "r²SCAN", "program": "The DFT code and BoltzTraP2 26.3.1", "known_error": "In our tests on 28 metals, its plasma frequencies missed the measured ones by 13% in the median and were mostly too high, most of all in the magnets Fe and FeSn, at 1.7 and 2.6 times the measured."}, "notes": ["BoltzTraP2 interpolated the bands from 300 irreducible k-points. The sums over the Fermi surface are at 300 K, without spin–orbit coupling, averaged over magnetic domains. The plasma frequency is Drude's, unscreened. All electrons are taken to have one mean free path λ, which isn't calculated. Correlations that make electrons heavier are left out.", "These are the figures of the magnetic order that is given, and can change much with that order.", "The remaining notes are on the crystal's structure and ground state.", "r²SCAN puts the magnetic metals Cr, Fe and Co too low in energy beside many of their compounds, so one that has been made can seem unstable, most of all where that element is among its competing phases.", "r²SCAN can give a metal moments that are too large, or that the real one lacks, and can choose the wrong order."], "caution": "The crystal's structure or ground state is in some doubt; see the notes after the results.", "structure": {"cell": {"a": 7.327, "c": 3.571}, "sites": [["Sc", "3f", 0.3896, 0, 0], ["Co", "2d", "1/3", "2/3", 0.5], ["Ir", "1a", 0, 0, 0], ["Sn", "3g", 0.7205, 0, 0.5]], "relaxed_in": "r²SCAN", "starting_structure": "a calculated one from the Open Quantum Materials Database"}, "values": {"plasma_frequency_eV": 2.06, "rms_fermi_velocity_1e5_m_per_s": 2.67, "resistivity_times_mean_free_path_1e-16_ohm_m2": 33.1, "lowest_plasma_frequency_eV": 1.39, "highest_plasma_frequency_eV": 2.99, "resistivity_times_mean_free_path_along_best_axis_1e-16_ohm_m2": 17.7, "resistivity_times_mean_free_path_along_worst_axis_1e-16_ohm_m2": 58.7}, "ground_state": {"method": "r²SCAN", "program": "dft", "energy_above_hull_meV_per_atom": 72, "magnetic_order": "antiferromagnetic"}, "notes_on_the_results": {"notes": ["The plasma frequency is 1.39 eV in the ab plane and 2.99 along c, with a root mean square of 2.06. On their own k-mesh, these sums have 0.42 states per eV and atom at the Fermi level.", "The resistivity times λ is 58.7 × 10⁻¹⁶ Ω m² in the ab plane and 17.7 along c, with a harmonic mean of 33.1.", "The remaining notes are on the crystal's structure and ground state.", "In its magnetic order, a distortion strains the crystal by up to 0.9% and shifts atoms by up to 0.06 Å, which is averaged out in the structure that is given."]}, "run_times": {"this_property": ["r²SCAN single point with band energies, 5 runs (18 atoms, 336 k-points, spin-polarised): from 1.7 min (bands at 300 k-points) to 6.2 min (bands at 320 k-points) on 16 vCPUs, summing to 17 min.", "BoltzTraP2, band interpolation and Boltzmann transport, 3 runs (18 atoms, 18 bands): from 3 s (54 irreducible k-points) to 4 s (300 irreducible k-points) on 4 vCPUs (Intel Xeon), summing to 10 s.", "Together these used 4.5 vCPU-hours."]}}